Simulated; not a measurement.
{"formula": "LaNiO2", "space_group": "P4/mmm", "property": "relaxed structure and formation energy", "method": {"name": "r²SCAN", "program": "dft", "known_error": "On oxides and halides in our tests, it missed measured formation enthalpies by 0.07 eV per atom and volumes by 1% on average. Its competing phases and elements may have used any of our builds. Put on one zero, their energies agreed within 0.13 meV per atom in nine of ten, but about one magnetic run in fifty ended in another state."}, "notes": ["A learned potential took the relaxation's first steps, and DFT finished it. No distortion of lower symmetry was looked for, except any that an order of spins or orbitals brings, so the crystal may be unstable against one.", "The hull is built from a list of measured and predicted phases of these elements, in the same method. Most of those were relaxed by a learned potential and then loosely by DFT, which in a few left the potential's cell as it was.", "In our tests the cohesive energies of 22 transition metals missed by 0.4 eV per atom on average, and a compound carries its elements' errors in proportion.", "The formation energy is relative to double hcp La, ferromagnetic fcc Ni and O₂ molecules.", "Our list of phases has no other structure of this formula, so none was compared.", "Without a U, r²SCAN can turn an insulating oxide or halide with moments into a metal.", "r²SCAN can give a metal moments that are too large, or that the real one lacks, and can choose the wrong order."], "caution": "Some of these results are doubtful; see the notes after them.", "structure": {"cell": {"a": 3.955, "c": 3.359}, "sites": [["La", "1a", 0, 0, 0], ["Ni", "1d", 0.5, 0.5, 0.5], ["O", "2e", 0, 0.5, 0.5]], "relaxed_in": "r²SCAN", "before_relaxation": {"source": "a calculated one from the Materials Project", "space_group": "P4/mmm", "cell": {"a": 4.002, "c": 3.339}, "sites": [["La", "1a", 0, 0, 0], ["Ni", "1d", 0.5, 0.5, 0.5], ["O", "2e", 0, 0.5, 0.5]]}}, "values": {"formation_energy_eV_per_atom": -2.452, "energy_above_hull_meV_per_atom": 145, "cohesive_energy_eV_per_atom": 6.02, "band_gap_eV": 0.0, "states_at_fermi_level_per_eV_per_atom": 0.1, "unenhanced_sommerfeld_coefficient_mJ_per_K2_per_mol_of_atoms": 0.24, "density_g_per_cm3": 7.26, "volume_Å3_per_atom": 13.14, "magnetic_order": "antiferromagnetic", "kind_of_order_is_decided_in_this_method": true, "net_moment_μB_per_formula_unit": 0.0, "dimensions_of_bonding": 3, "is_polar": false, "nearest_neighbours_Å": {"Ni–O": 1.98, "La–O": 2.59}, "neighbours": {"La": "8 O at 2.59 Å and 8 Ni at 3.26 Å [LaO₈ cube]", "Ni": "4 O at 1.98 Å and 8 La at 3.26 Å", "O": "2 Ni at 1.98 Å (180° apart) and 4 La at 2.59 Å"}, "shortest_distances_of_other_pairs_Å": {"La–La": 3.36, "Ni–Ni": 3.36}, "lowest_mixture_of_other_formulas": [{"formula": "La2NiO4", "space_group": "Cmce", "share_of_atoms": 0.875, "formation_energy_eV_per_atom": -2.968, "structure_is_from": "the Materials Project"}, {"formula": "Ni", "share_of_atoms": 0.125}], "energy_above_that_mixture_meV_per_atom": 145}, "measured": ["Measurements find no magnetic order, down to 0.24 K, by nuclear magnetic resonance, on a powder (though G-type and stripe-type order aren't wholly excluded; Zhao et al., arXiv:2104.11187, 2021)."], "notes_on_the_results": {"notes": ["The states at the Fermi level are averaged over about 0.1 eV. Its bands overlap so little that this average may be what gives it most of them, so they and the Sommerfeld coefficient are only rough.", "Through its 8 O, La shares faces with 2 La, edges with 4 La and 8 Ni, and corners with 8 La. Through its 4 O, Ni shares edges with 8 La, and corners with 4 Ni (Ni–O–Ni 180°).", "The relaxed crystal is itself among the listed phases, one from the Materials Project, and the Materials Project or the COD lists a sample in its space group.", "It has no gap, as the valence and conduction bands overlap, by at least 0.09 eV."]}, "run_times": {"relaxation_and_ground_state": ["r²SCAN single point, 20 runs: from 3 s (4 atoms, 160 k-points, spin-polarised) to 21 s (8 atoms, 882 k-points, spin-polarised) on 4 vCPUs, summing to 2.8 min.", "r²SCAN relaxation (4 atoms, 686 k-points, spin-polarised, 6 steps): 4 s on one H100 GPU.", "r²SCAN relaxation, 2 runs (spin-polarised, 5 steps): 21 s (8 atoms, 350 k-points) and 32 s (4 atoms, 4,056 k-points) on 4 vCPUs (Intel Xeon).", "r²SCAN single point with band energies, 2 runs (8 atoms, 882 k-points, spin-polarised): 30 s (bands at 17 k-points) and 79 s (bands at 213 k-points) on 4 vCPUs (AMD EPYC).", "r²SCAN single point with band energies (8 atoms, 882 k-points, bands at 619 k-points, spin-polarised): 23 s on 16 vCPUs (Intel Xeon).", "Together these used 28 vCPU-minutes and 4 s of an H100."]}}